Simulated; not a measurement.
{"formula": "YMg2MnH8", "space_group": "P-3m1", "property": "Bader charges", "method": {"name": "r²SCAN, with Bader's analysis of the density", "program": "our DFT code", "known_error": "In our tests on over 100 crystals, our DFT code's and VASP's mean charges of an element differed by 0.01 e in the median, and by about 0.3 e at most, in perchlorates, where our DFT code's match a calculation with all the electrons."}, "notes": ["Sites are numbered by element in the order of the structure's list, and are given only where an element's atoms differ by 0.05 e or more.", "A Bader charge is not an oxidation state: in a salt it's usually smaller, and in an alloy it also counts how the atoms share the space.", "Our own script averages the atoms' charges, and gives any maximum of the density on a bond between two like atoms of a non-metal or metalloid to those atoms.", "The remaining notes are on the crystal's structure and ground state.", "The gap in r²SCAN is typically 20 to 30% too narrow, by our tests."], "values": {"mean_charges_e": {"Y": 1.99, "Mg": 1.66, "Mn": 0.09, "H": -0.68}, "charges_of_unlike_sites_e": {"H1": -0.74, "H2": -0.65}, "mean_basin_volumes_Å3": {"Y": 14.8, "Mg": 5.3, "Mn": 11.5, "H": 8.1}}, "structure": {"cell": {"a": 4.477, "c": 5.85}, "sites": [["Y", "1a", 0, 0, 0], ["Mg", "2d", "1/3", "2/3", 0.3795], ["Mn", "1b", 0, 0, 0.5], ["H", "2d", "1/3", "2/3", 0.044], ["H", "6i", 0.1647, 0.8353, 0.6675]], "relaxed_in": "r²SCAN", "starting_structure": "a calculated one from the Alexandria database"}, "ground_state": {"method": "r²SCAN", "program": "our DFT code", "energy_above_hull_meV_per_atom": 17, "magnetic_order": "none"}, "run_times": {"this_property": ["Our DFT code, r²SCAN single point with Bader charges (12 atoms, 525 k-points): 20 s on 4 vCPUs (Intel Xeon)."]}}